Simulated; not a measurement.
{"step": "CH3CH2I* → CH2CH2I* + H*", "covered_by": "PF3*, 4 in the cell, or 3.6 a nm²", "face": "Mo(110)", "about": "Part of a network of reactions for the thermal atomic layer deposition of Mo on itself. The slab was cut from the crystal at rev-vdW-DF2's lattice (a = 3.149 Å), and is 6.7 Å thick, with its lowest 50% of atoms held. In rev-vdW-DF2's tests of this slab with Cl, CO and an adatom, a finer k-mesh than the energies' moved an energy of adsorption by up to 0.03 eV (1.5%), a wider cell (where the site was the same) by 0.02 eV (0.8%), and more held layers by 0.02 eV (0.9%), where the percentages are of those energies' mean size. ", "method": "Plane-wave PAW DFT in our DFT code. rev-vdW-DF2 made the structures and vibrations, from starts that learned potentials proposed, and r²SCAN+rVV10, optB88-vdW and RPBE are single points on those structures. optB88-vdW is close kin to rev-vdW-DF2, so their agreement shows little. RPBE has no dispersion, so it binds large fragments too weakly, to the slab and to each other. A star marks what is adsorbed. Energies are electronic, with no zero-point energy unless they say so. PET-MAD ran with D3 dispersion. The slab is Mo64, with its lowest 32 atoms held, in a cell of 1.12 nm² by 25 Å, with a dipole correction. Its k-mesh is 2×2 shifted for structures and 3×3 for energies, which are extrapolated from a Gaussian smearing of 0.2 eV. Each energy had a search for lower electronic states. rev-vdW-DF2's also tested for a magnet, and the other methods have spin only where it found one. In a bond or a structure the slab's atoms are marked (s) and the layer's (l), and z is from the slab's highest atom under the layer alone. Atoms count as bonded within 1.22 times the sum of their covalent radii plus 0.1 Å, and hollows of different stacking aren't told apart. Wavenumbers are with the slab held still, so by the reduced mass the stretch of a bond to one of its atoms is too low, by up to about half where that atom is much the lighter. The layer is held still too, so the stretch of a heavy atom's bond to one of its light atoms can be several times too low. The layer's copies are spectators, and whatever the equation names is added to them. Every structure has that same count, which stay whole on the slab but are arranged anew, and its energy is taken against the layer alone, as its own search arranged it, which needn't be the lowest way. What is added can squeeze the spectators into the rest of a small cell, which can cost more than on a wide face at this coverage. Only a metal atom that is added, bare or in a complex, may bond to spectators, and not if one of its ligands is their like. Any other bond to one counts as another species, and so as another step. Whether such a layer would form, or last at a process's temperature, isn't tested here. Each reactant and product is at its lowest found, in a cell of its own with the whole layer.", "the_layer_alone_in_rev-vdW-DF2": {"copies_by_their_bonds": {"P to 2 Mo": 4}}, "search": "The learned potential PET-MAD began 18 scans and 40 guesses with the bonds half made, tried tops in 64 further arrangements of the spectators, and refined the lowest. DFT tried 3 of its lowest paths, and a lower one may exist. Moves between sites, of the spectators too, are taken to be faster than the step.", "known_errors": ["Against 15 barriers of small molecules on Ru, Rh, Ir and NiAl, derived from measurements (three are those of functionals that match molecular beams, one of them RPBE), the mean absolute error was 0.41 eV (46% of the mean size) in rev-vdW-DF2, 0.50 (55%) in r²SCAN+rVV10, 0.35 (39%) in optB88-vdW and 0.16 (18%) in RPBE. On average rev-vdW-DF2 put the 7 from the gas 0.56 eV (77%) too low, the 5 splittings on the surface 0.29 eV (31%) too low and the 3 recombinations 0.28 eV (22%) too high. In rev-vdW-DF2, 29 differences between them of over 0.2 eV (0.87 on average) were 58% off, and 86% had the right sign. So rev-vdW-DF2 missed our pass mark (0.2 eV and 25%, with differences under 50% off and 85% right in sign). RPBE met it. Trends between faces are barely tested. No measured case had a halogen, a precursor or a large ligand, or was on Mo or a silicide.", "That check is of clean faces. Among spectators only two values were checked, water's binding among O on Ru and CO's barrier to burning among O on Rh (with 0.44 of a layer, against the measured 0.5), and the mean absolute error was 0.18 eV (20% of the mean size) in rev-vdW-DF2, 0.33 (37%) in r²SCAN+rVV10, 0.18 (21%) in optB88-vdW and 0.27 (30%) in RPBE. These are too few for a pass.", "A lower arrangement may exist. A fragment that is no step's reactant has seldom had such a start.", "Of 161 random states and tops on covered faces, a search twice as long from another seed found one lower by over 0.1 eV for 29 (18%), by 1.12 eV at most, and only a higher one for 25. It found one for 1 of the 2 that had none.", "In 14 random cases with no spin in the narrower cells, VASP's r²SCAN+rVV10 gave the saddles' heights over their two ends within 0.008 eV of this program's on average (1.0% of their mean size), and 0.04 eV at worst."], "outcome": "The top is a saddle that was converged on DFT's forces, with a negative curvature along its mode. DFT relaxations from its two sides gave the structures before and after it. Those could stop at 0.05 eV/Å, so either may be a shelf and no true minimum. The saddle's mode hardly changes the reacting C–H distance, so it's mainly another motion, such as a turn, a slide or an approach to the slab.", "top_above_the_reactants_eV": {"covered": {"rev-vdW-DF2": 0.24, "r²SCAN+rVV10": 0.19, "optB88-vdW": 0.3, "RPBE": 0.5, "range": "0.31 eV, 101% of their mean size (0.11 eV without RPBE)"}}, "top_above_the_free_molecule_eV": {"covered": {"rev-vdW-DF2": -1.5, "r²SCAN+rVV10": -1.62, "optB88-vdW": -1.54, "RPBE": -0.12, "range": "1.50 eV, 126% of their mean size (0.12 eV without RPBE)", "signs": "agree"}}, "top_above_the_products_eV": {"covered": {"rev-vdW-DF2": 0.68, "r²SCAN+rVV10": 0.83, "optB88-vdW": 0.55, "RPBE": 0.46, "range": "0.37 eV, 59% of their mean size (0.28 eV without RPBE)"}}, "reaction_energy_eV": {"covered": {"rev-vdW-DF2": -0.44, "r²SCAN+rVV10": -0.64, "optB88-vdW": -0.25, "RPBE": 0.04, "range": "0.68 eV, 199% of their mean size (0.39 eV without RPBE)", "signs": "differ, but only by RPBE's"}}, "rates": {"about": "By transition-state theory, at kT/h over the highest in free energy of the top and the two sides, with no tunnelling, diffusion or count of equivalent paths. Where two fragments meet, a constant is per site, and is to be multiplied by both coverages. The adsorbate's atoms vibrate harmonically on a rigid slab, with imaginary modes and those under 50 cm⁻¹ raised to that, which understates the entropy of what is loosely bound. They leave out the layer's own vibrations and the entropy of its arrangements.", "°C": [200, 300, 400], "forward": {"rev-vdW-DF2_zero_point_change_to_the_top_eV": -0.08, "rev-vdW-DF2_prefactor_over_the_top_at_300_°C_per_s": "1.6e+12", "log10_rate_constant_per_s": {"rev-vdW-DF2": [10.5, 10.8, 11.0], "r²SCAN+rVV10": [11.1, 11.3, 11.4], "optB88-vdW": [9.9, 10.3, 10.6], "RPBE": [7.7, 8.5, 9.0], "range": [3.4, 2.8, 2.4], "range_without_RPBE": [1.2, 1.0, 0.8]}}, "backward": {"rev-vdW-DF2_zero_point_change_to_the_top_eV": 0.07, "rev-vdW-DF2_prefactor_over_the_top_at_300_°C_per_s": "2.3e+13", "log10_rate_constant_per_s": {"rev-vdW-DF2": [5.2, 6.7, 7.7], "r²SCAN+rVV10": [3.7, 5.4, 6.7], "optB88-vdW": [6.7, 7.9, 8.8], "RPBE": [7.6, 8.7, 9.4], "range": [3.9, 3.3, 2.7], "range_without_RPBE": [3.0, 2.5, 2.1]}}, "from_the_gas": {"about": "Of an ideal gas that is trapped at every collision, and then either leaves or takes this step, on 15 sites a nm². It assumes a free way to where the path begins, which may be a ready hole in the layer, so the real chance may be orders of magnitude lower.", "collisions_per_site_and_s_at_10_Pa": [6500.0, 5900.0, 5400.0], "log10_chance_per_collision_if_the_way_in_is_free": {"rev-vdW-DF2": [0.0, 0.0, 0.0], "r²SCAN+rVV10": [0.0, 0.0, 0.0], "optB88-vdW": [0.0, 0.0, 0.0], "RPBE": [-2.9, -3.1, -3.2], "range": [2.9, 3.1, 3.2], "range_without_RPBE": [0.0, 0.0, 0.0]}}}, "in_rev-vdW-DF2": {"apart": {"CH3CH2I*": "I to 3 Mo", "CH2CH2I*": "C to 3 Mo; H to 1 Mo; I to 3 Mo", "H*": "H to 3 Mo"}, "along_the_path": {"before": {"eV_against_the_top_on_the_structures_mesh": -0.21, "parting_C1–H2_Å": 1.1, "bonded": "I to 3 Mo"}, "top": {"eV_against_the_top_on_the_structures_mesh": 0.0, "parting_C1–H2_Å": 1.12, "bonded": "H to 1 Mo; I to 3 Mo"}, "after": {"eV_against_the_top_on_the_structures_mesh": -1.01, "parting_C1–H2_Å": 3.32, "bonded": "H to 3 Mo; I to 3 Mo"}}, "at_the_top": {"bonds_to_the_slab_Å": {"H4–Mo(s)": [2.06], "I8–Mo(s)": [2.77, 2.87, 2.96]}, "own_bonds_Å": {"C1–H2": 1.12, "C1–H3": 1.1, "C1–H4": 1.2, "C1–C5": 1.44, "C5–H6": 1.09, "C5–H7": 1.09}, "bader_charge_e": -0.2, "bader_charges_e": {"C1": -0.07, "H2": 0.01, "H3": 0.07, "H4": -0.05, "C5": -0.09, "H6": 0.06, "H7": 0.09, "I8": -0.21}, "work_function_eV": {"the_layer_alone": 5.43, "with_it": 5.11}, "wavenumbers_cm-1": "107i 58 73 122 128 150 201 280 434 585 790 843 966 1089 1158 1213 1355 1430 1441 1882 2750 3021 3066 3184", "to_the_nearest_spectators_Å": ["H7–F(l) 2.19", "H2–F(l) 2.41", "H4–P(l) 2.90"], "structure_Å": "C1 0.00 0.00 2.73; H2 0.77 -0.62 2.20; H3 -0.75 -0.65 3.20; H4 -0.66 0.53 1.88; C5 0.59 0.97 3.62; H6 0.05 1.24 4.53; H7 1.66 1.15 3.61; I8 0.25 3.33 2.26; Mo(s) -0.05 -0.09 0.02; Mo(s) -1.02 2.49 -0.05; Mo(s) 1.77 2.46 -0.01; Mo(s) 0.83 5.08 -0.05; F(l) 3.67 1.96 3.27; F(l) 0.49 -3.00 2.36; P(l) -3.48 -0.07 2.22"}}, "notes": ["The clean face's top is no saddle.", "Past the top further bonds part, to give C2H4* + H* + I*, so the path doesn't end at the equation's products."], "doubts": ["The barrier to getting through the layer from the gas has no estimate here, and may be what limits this step."], "run_times": ["a search for a fragment's layers with the learned potential PET-MAD (100 atoms): 1,724 s on 16 vCPUs (AMD EPYC).", "anneals by molecular dynamics, and relaxations with a learned potential, and not DFT (80 atoms): 136 s on one shared H100.", "relaxations with a learned potential, and not DFT (80 atoms): 2 s on one shared H100.", "rev-vdW-DF2 relaxation of a slab in our DFT code, 4 runs (80 atoms): 126 to 213 s each on 16 vCPUs (AMD EPYC).", "rev-vdW-DF2 single point on a slab in our DFT code, with a search for lower electronic states, 4 runs (80 to 88 atoms): 33 to 426 s each on 16 vCPUs (AMD EPYC).", "a search for a fragment's poses with the learned potential PET-MAD (72 atoms): 280 s on 16 vCPUs (AMD EPYC).", "a search for a step's saddles with the learned potential PET-MAD, 2 runs (72 to 88 atoms): 618 to 1,054 s each on 16 vCPUs (AMD EPYC).", "a search for a fragment's poses among spectators with the learned potential PET-MAD (88 atoms): 422 s on 16 vCPUs (AMD EPYC).", "rev-vdW-DF2 search for a saddle and its ends in our DFT code, with the learned potential PET-MAD choosing the steps (88 atoms): 3,556 s on 16 vCPUs (Intel Xeon).", "r²SCAN+rVV10 single point on a slab in our DFT code, with a search for lower electronic states, 2 runs (80 to 88 atoms): 241 to 583 s each on 16 vCPUs (AMD EPYC, Intel Xeon).", "optB88-vdW single point on a slab in our DFT code, with a search for lower electronic states, 2 runs (80 to 88 atoms): 75 to 77 s each on 16 vCPUs (AMD EPYC).", "RPBE single point on a slab in our DFT code, with a search for lower electronic states, 2 runs (80 to 88 atoms): 45 to 65 s each on 16 vCPUs (AMD EPYC).", "rev-vdW-DF2 force constants of an adsorbate by finite differences in our DFT code, 2 runs (88 atoms): 437 to 956 s each on 16 vCPUs (AMD EPYC, Intel Xeon)."]}